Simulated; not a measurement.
{"formula": "C18H32CdN6O6S2", "space_group": "P-1", "property": "effective masses", "method": {"name": "r²SCAN+rVV10 without spin–orbit coupling or phonons, as the bare bands' conductivity masses, averaged over each edge's carriers at 300 K", "program": "The DFT code and BoltzTraP2 26.3.1"}, "notes": ["A carrier's mass is the harmonic mean over directions.", "The distance to the next band is the least at one k-point, among the states within 0.1 eV of the edge.", "A density-of-states mass gives the effective density of states at 300 K, and can lie under the conductivity mass where a band isn't parabolic.", "Values are capped at 50 mₑ. A heavier mass is only rough, and the interpolation's noise can make it far too light.", "Coordinates of k are in the reciprocal axes of the conventional cell.", "The remaining notes are on the crystal's structure and ground state.", "In a crystal of molecules, the gap in r²SCAN+rVV10 was typically 35 to 45% narrower than by G₀W₀ in our tests."], "caution": "Some of these results are doubtful; see the notes after them.", "structure": {"cell": {"a": 7.975, "b": 8.375, "c": 10.065, "alpha": 111.55, "beta": 91.29, "gamma": 115.15}, "sites": [["N", "2i", 0.031, 0.7392, 0.0199], ["N", "2i", 0.1218, 0.1111, 0.2533], ["N", "2i", 0.276, 0.0813, 0.8965], ["H", "2i", -0.0097, 0.8163, 0.5548], ["H", "2i", 0.0262, 0.7301, 0.6835], ["H", "2i", 0.0863, 0.3495, 0.9555], ["H", "2i", 0.0513, 0.8806, 0.3154], ["H", "2i", 0.0531, 0.6544, 0.927], ["H", "2i", 0.2412, 0.2389, 0.2841], ["H", "2i", 0.2173, 0.1555, 0.7314], ["H", "2i", 0.2266, 0.7338, 0.1645], ["H", "2i", 0.233, 0.672, 0.3516], ["H", "2i", 0.2365, 0.6329, 0.5801], ["H", "2i", 0.2955, 0.0453, 0.3647], ["H", "2i", 0.3206, 0.9227, 0.1063], ["H", "2i", 0.3207, -0.0003, 0.6782], ["H", "2i", 0.3381, 0.0013, 0.9069], ["H", "2i", 0.3754, 0.2231, 0.9482], ["H", "2i", 0.4353, 0.5849, 0.1818], ["Cd", "1a", 0, 0, 0], ["C", "2i", 0.0242, 0.8545, 0.6723], ["C", "2i", 0.1677, 0.97, 0.2783], ["C", "2i", 0.1972, 0.8377, 0.1402], ["C", "2i", 0.2187, 0.0303, 0.7408], ["C", "2i", 0.3273, 0.5987, 0.509], ["C", "2i", 0.3264, 0.6212, 0.3808], ["C", "2i", 0.4413, 0.5246, 0.548], ["C", "2i", 0.4397, 0.5719, 0.285], ["C", "2i", 0.4457, 0.4978, 0.6797], ["O", "2i", 0.1158, 0.4669, 0.7342], ["O", "2i", 0.3494, 0.5237, 0.9286], ["O", "2i", 0.3971, 0.7818, 0.8515], ["S", "2i", 0.3155, 0.5729, 0.8089]], "relaxed_in": "r²SCAN+rVV10", "starting_structure": "a measured one from the Crystallography Open Database"}, "values": {"electron_mass_mₑ": 13, "electron_masses_by_direction_mₑ": {"at 2° from a": 5.1, "at 27° from the normal to the ac plane": 30, "at 2° from the normal to the ab plane": "over 50"}, "electron_density_of_states_mass_mₑ": 9.8, "effective_density_of_conduction_states_at_300_K_per_cm3": 7.6e+20, "conduction_bottom_at": "Γ", "distance_to_the_next_conduction_band_eV": 0.88, "hole_mass_mₑ": 12, "hole_masses_by_direction_mₑ": {"along b": 4.1, "at 22° from the normal to the ab plane": "over 50", "at 10° from the normal to the bc plane": "over 50"}, "hole_density_of_states_mass_mₑ": 11, "effective_density_of_valence_states_at_300_K_per_cm3": 9.2e+20, "valence_top_at": "zone-boundary point k = (0.5, −0.5, 0.5)", "distance_to_the_next_valence_band_eV": 0.01}, "ground_state": {"method": "r²SCAN+rVV10", "program": "dft", "energy_above_hull_meV_per_atom": 156, "magnetic_order": "none"}, "notes_on_the_results": {"notes": ["Electrons, whose edge lies at Γ: 5.14 mₑ at 2° from a, 30.0 at 27° from the normal to the ac plane and 300 at 2° from the normal to the ab plane, with a harmonic mean of 13.0. Their density-of-states mass, with all bands and valleys, is 9.76 mₑ. At the edge's own wavevector, the next band lies 1.00 eV higher. Among the states within 0.1 eV of the edge, that vertical distance falls to about 0.88 eV.", "Holes, whose edge lies at the zone-boundary point k = (0.5, −0.5, 0.5): 4.11 mₑ along b, 73 at 22° from the normal to the ab plane and 280 at 10° from the normal to the bc plane, with a harmonic mean of 11.5. Their density-of-states mass, with all bands and valleys, is 11.0 mₑ. At the edge's own wavevector, the next band lies 0.08 eV lower. Among the states within 0.1 eV of the edge, that vertical distance falls to about 0.01 eV.", "HSE06 puts the conduction bottom at zone-boundary point k = (0, 0, 0.5), so the electrons' masses may differ from these.", "HSE06 puts the valence top at zone-boundary point k = (0, 0.5, 0), so the holes' masses may differ from these.", "The remaining notes are on the crystal's structure and ground state.", "Its volume ends 6% smaller than in the measured structure from which it began. The calculation leaves out thermal and zero-point expansion."], "on_the_method": {"known_error": "We have no test on crystals of molecules or on bands as narrow as its electrons' and holes', whose masses depend strongly on the functional, and whose real carriers often hop as small polarons."}}, "run_times": {"this_property": ["r²SCAN+rVV10 single point with band energies, 5 runs (65 atoms, 3×3×3 k-mesh): from 28 s (bands at 1 k-point) to 1.8 min (bands at 320 k-points) on 16 vCPUs (Intel Xeon), summing to 5.2 min.", "BoltzTraP2, band interpolation and Boltzmann transport (65 atoms, 4 bands, 311 irreducible k-points): 2 s on 4 vCPUs (AMD EPYC).", "Together these used 83 vCPU-minutes."]}}